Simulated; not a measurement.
{"formula": "NdAu2In", "space_group": "Fm-3m", "property": "orbital make-up of the electronic states", "method": {"name": "r²SCAN, with Löwdin's projections of the states", "program": "our DFT code", "known_error": "In our tests on 61 crystals, our DFT code and VASP agreed within 0.05 eV on a centre and 1 point on a share nine times in ten, but another choice of orbitals often changes a share by 10 to 60% of itself, and typically moves a centre by 0.1 eV, or by 0.3 for an early metal's d and 0.7 for a metal's p."}, "notes": ["Our DFT code projects the states on free atoms' orbitals, made orthogonal by Löwdin's method, and our own script averages over energy, so counts and shares are approximate.", "A shell's centre is the mean energy of the middle 80% of its filled states, over all its element's atoms, and its marks are the means around their 10% and 90% points. Its count includes its share of the bonds, so a formally empty shell has one too.", "Energies are from the Fermi level, and states are counted down to −12 eV, or −17 for Nd 5d, In 5s and In 5p. A shell may have gaps between its marks, so its centre is a mean and needn't be a level. Weight in a distant band can pull a mark far out, and the centre too.", "Densities of states are of both spins, and are converged to about 5%, except beside narrow peaks and in dips. Those at the Fermi level are averaged over about 0.1 eV, so beside a steep edge they take in its tail.", "The rest of the states lies in shells that aren't named, such as most elements' outer s, or in no orbital, as between the atoms. Most metals' empty p shells aren't projected on, so their neighbours' counts and shares take in part of that weight.", "The d shell of Nd is wide enough to take in part of the neighbours' states, so its weight in the filled states and at the Fermi level can be too high.", "These states are calculated without spin–orbit coupling, which would split Au 5d and In 5p.", "The remaining notes are on the crystal's structure and ground state.", "Nd is calculated as trivalent, with its 4f electrons held in the core, so their moment and levels are left out. Its PAW file is pslibrary's, regenerated with an added f projector that was set by agreement with VASP.", "The ground state's values with spin–orbit coupling are our DFT code's without it, plus the changes that VASP finds in r²SCAN, since our DFT code can't add it with our PAW files that hold 4f electrons in the core."], "values": {"filled_shells": {"Nd 5d": {"electrons_per_atom": 2.4, "centre_eV": -2.85, "lower_mark_eV": -6.0, "upper_mark_eV": -0.3}, "Au 5d": {"electrons_per_atom": 9.6, "centre_eV": -4.61, "lower_mark_eV": -5.4, "upper_mark_eV": -3.6}, "In 5s": {"electrons_per_atom": 1.3, "centre_eV": -5.62, "lower_mark_eV": -7.7, "upper_mark_eV": -1.6}, "In 5p": {"electrons_per_atom": 2.3, "centre_eV": -2.77, "lower_mark_eV": -5.7, "upper_mark_eV": -0.3}}, "states_at_the_fermi_level_per_eV_per_atom": 0.37, "mean_states_per_eV_per_atom_in_ranges_from_the_fermi_level": {"−1.5 to 0 eV": 0.43, "−0.3 to 0 eV": 0.54, "0 to 0.3 eV": 0.31, "0 to 1.5 eV": 0.33}, "shares_at_the_fermi_level_percent": {"Nd 5d": 42, "In 5p": 33, "Au 5d": 11, "In 5s": 2, "the rest": 13}, "states_at_the_fermi_level_per_eV_per_atom_of_its_element": {"Nd 5d": 0.61, "Au 5d": 0.078, "In 5s": 0.027, "In 5p": 0.49}}, "structure": {"cell": {"a": 7.089}, "sites": [["Nd", "4a", 0, 0, 0], ["Au", "8c", 0.25, 0.25, 0.25], ["In", "4b", 0.5, 0.5, 0.5]], "relaxed_in": "r²SCAN", "starting_structure": "a measured one from the Crystallography Open Database"}, "ground_state": {"method": "r²SCAN", "program": "our DFT code", "energy_above_hull_meV_per_atom": 2, "magnetic_order_without_4f_moments": "none"}, "notes_on_the_results": {"notes": ["Within 1.5 eV of the Fermi level the density of states, per eV and atom and averaged over about 0.1 eV, is highest (0.63) at −0.25 eV. It stays above half of that from −0.97 to +0.13 eV. Within 1.5 eV of the Fermi level it is lowest (0.16) at the upper end of that range."]}, "run_times": {"this_property": ["Our DFT code, r²SCAN single point with density of states (4 atoms, 9×9×9 k-mesh, 16×16×16 k-mesh for the density of states): 13 s on 4 vCPUs (AMD EPYC)."]}}